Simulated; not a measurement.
{"material": "amorphous Si₇₈Zr₂₂ oxynitride with 29% N", "nominal_atomic_percent": {"N": 18.44, "O": 45.15, "Si": 28.4, "Zr": 8.01}, "how_its_cells_were_made": "The learned potential PET-MAD-S 1.6 cooled 6 melts of about 98 atoms (starting temperature 3600 to 4500 K) at 79 to 98 K/ps, with its pressure corrected to DFT's, to 45% of their starting temperature, and then to 300 K in a few ps. VASP, in r²SCAN+rVV10 without spin, then relaxed each glass's atoms and volume at 0 K. Springs kept the hot anions from pairing. So fast a quench leaves more disorder than a real glass has, and the composition may really crystallise or unmix.", "cell": "Number 6 of 6. One cell's values scatter about the glass's.", "atoms_in_the_cell": {"N": 18, "O": 45, "Si": 28, "Zr": 8}, "structure": {"method": "A learned potential's quench, last relaxed in r²SCAN+rVV10 by our DFT code.", "cubic_cell_side_angstrom": 10.668, "positions_angstrom": {"N": [[0.51, 7.51, 5.61], [2.92, 0.97, 9.22], [5.9, 3.1, 4.9], [8.44, 6.94, 6.74], [4.72, 0.03, 0.62], [8.63, 0.5, 7.26], [0.95, 6.68, 0.22], [6.97, 10.05, 2.73], [2.8, 8.8, 4.58], [2.82, 6.47, 8.94], [9.91, 0.37, 2.3], [9.54, 10.36, 9.87], [1.12, 2.53, 2.61], [1.05, 7.51, 2.82], [3.08, 8.32, 1.18], [6.98, 2.67, 7.73], [2.17, 4.85, 2.27], [1.29, 2.95, 6.79]], "O": [[9.22, 3.04, 6.19], [7.43, 8.75, 9.01], [4.59, 3.56, 2.77], [7.35, 6.63, 2.27], [6.19, 1.75, 2.16], [2.86, 3.53, 4.75], [6.15, 4.82, 8.84], [0.71, 1.35, 0.25], [2.8, 3.52, 8.53], [6.26, 0.75, 6.11], [0.69, 9.41, 0.85], [4.6, 10.64, 4.11], [4.21, 4.94, 0.36], [4.27, 2.29, 6.84], [8.47, 0.44, 4.58], [0.11, 1.51, 4.8], [2.96, 6.35, 4.93], [1.42, 8.69, 9.05], [7.63, 3.5, 10.48], [4.07, 8.98, 9.26], [3.02, 8.22, 7.01], [3.2, 2.27, 0.83], [9.96, 8.96, 7.46], [4.56, 5.89, 2.87], [3.88, 4.74, 6.74], [0.59, 0.49, 8.0], [1.19, 3.8, 0.06], [9.7, 2.58, 8.68], [5.22, 2.49, 9.84], [2.74, 0.25, 6.12], [5.39, 8.13, 3.7], [9.29, 8.76, 3.78], [0.37, 4.14, 4.54], [7.28, 3.93, 2.76], [5.23, 7.01, 7.98], [9.35, 6.35, 4.06], [6.95, 9.24, 5.33], [10.07, 4.9, 1.54], [5.67, 8.14, 0.59], [8.27, 8.66, 0.81], [0.1, 6.56, 8.21], [7.55, 6.39, 10.46], [7.23, 0.27, 0.15], [6.23, 5.95, 5.32], [1.95, 0.27, 3.47]], "Si": [[6.24, 0.33, 1.44], [0.55, 1.09, 3.32], [4.31, 9.05, 0.28], [6.57, 3.27, 9.28], [8.64, 2.25, 7.51], [3.89, 4.75, 1.9], [1.62, 2.49, 1.03], [0.06, 2.93, 5.61], [1.37, 8.03, 1.26], [3.01, 10.43, 4.62], [8.68, 10.22, 3.23], [10.49, 7.51, 3.96], [7.12, 7.51, 0.94], [10.07, 7.42, 6.97], [4.05, 1.4, 10.38], [2.24, 7.65, 5.62], [5.87, 9.62, 4.01], [7.68, 0.02, 5.93], [6.08, 2.96, 3.23], [9.84, 10.37, 8.17], [3.81, 7.65, 8.32], [8.03, 9.67, 10.2], [5.83, 2.29, 6.38], [1.68, 3.82, 3.62], [1.26, 7.1, 9.25], [0.91, 5.18, 1.04], [10.46, 0.02, 0.63], [2.96, 3.33, 6.69]], "Zr": [[8.13, 4.83, 1.26], [7.18, 6.81, 8.37], [4.09, 4.9, 9.0], [1.07, 2.4, 8.78], [4.65, 4.92, 4.82], [2.4, 10.2, 7.99], [3.41, 7.57, 3.12], [7.62, 7.1, 4.66]]}}, "density": {"method": "The volume that VASP's r²SCAN+rVV10 gave after the learned potential's quench.", "known_error": "It was 4% from the measured density (root mean square) in 45 oxide glasses and dense films.", "g_per_cm3": 3.4}, "thermal_conductivity": {"method": "Calculated by the harmonic theory of Allen and Feldman, in r²SCAN+rVV10 without spin, by our plane-wave PAW DFT code. That relaxed the cell's atoms again at its volume, to 0.003 eV/Å, and found its force constants by perturbation theory, at 500 eV and Γ. They were interpolated to 4×4×4 wavevectors, with the long-ranged forces of the Born charges. A mode's diffusivity sums its couplings to the others by the heat flux, and we gave that sum's delta function a Gaussian's standard deviation of 1.5 meV, which is four spacings of the lower half of the modes. The modes have Bose–Einstein statistics, and the structure is frozen at every temperature. Anharmonicity, the long free paths of sound waves, any electrons' heat and a film's interfaces are left out.", "known_error": "It usually reads low, and it failed its check on films. For about 55 bulk oxide glasses at room temperature, it gave a median 0.8 of the measured value, and 0.65 to 1.1 for eight in ten. About a quarter of those were measured as diffusivities, which we multiplied by our own heat capacities. For 19 oxide and nitride films the median was 0.8 too, but that range was 0.5 to 1.6, and it predicted the changes between one laboratory's films no better than assuming none. In–Zn and In–Ga–Zn oxides read 0.45 to 0.75, and no oxide of Hf or Zr could be checked. Other temperatures are nearly unchecked, and the cold values can be much lower still, as Si₃N₄'s was at 100 K.", "at_300_k_w_per_m_k": 0.959, "along_x_y_and_z_at_300_k_w_per_m_k": [1.05, 0.817, 1.01], "by_temperature_w_per_m_k": {"100 K": 0.427, "150 K": 0.625, "200 K": 0.77, "250 K": 0.878, "300 K": 0.959, "400 K": 1.07, "500 K": 1.14, "600 K": 1.18}}, "dielectric_response": {"method": "Perturbation theory in r²SCAN+rVV10 by our DFT code, on a shifted 2×2×2 mesh, with the ions' part from the harmonic modes at Γ. One soft mode can dominate that part in a cell.", "known_error": "These weren't themselves checked against measurements. In 356 oxide cells both constants were a median 2% above those of a method in VASP, whose static constant erred by about 25% against measured oxides. That one was 1.6 to 1.8 times too high for five of nine films with much La or Zr, and only 0.4 to 0.6 of the four highest measured constants, those of Nb₂O₅, SrTa₂O₆, LaLuO₃ and a bismuth borate.", "electronic_dielectric_constant": 3.4, "static_dielectric_constant": 9.09, "mean_born_charges_e": {"N": -2.37, "O": -2.02, "Si": 3.43, "Zr": 4.7}}, "run_times": ["r²SCAN+rVV10 relaxation, perturbation theory with a field and Allen–Feldman sums in our DFT code (99 atoms): 438 s on 16 vCPUs (AMD EPYC)."]}